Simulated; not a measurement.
{"material": "amorphous SiO₂/largely crystalline HfO₂ with an oxide layer of 75% Nb and 25% Lu", "family": "dipole layers between amorphous silica and largely crystalline hafnia", "design": {"dopant": "Lu", "codopant": "Nb", "share": 75}, "added_cations_1e14_per_cm2": {"Lu": 1.81, "Nb": 5.44}, "method": "Learned potentials made this structure. NEP89 quenched the two films, and PET-MAD relaxed them, and then, with every mass set to 25 u, melted the middle of the stack at 5000 K, held it at 3200 K for 4.5 ps, cooled it to 1400 K in 9 ps and then to 100 K, and relaxed it. r²SCAN at 500 eV (PAW, Γ point, dipole correction) then relaxed it for up to 12 steps, towards 0.12 eV/Å. Atoms tagged 0 stayed where the potentials put them, and those tagged 2 moved as one body. The undoped stacks' and crystalline oxides' values were calculated beforehand in the DFT code, with the same PAW files. A threshold shift is the vacuum step of a blank, which is the same stack with a layer of HfO₂, less this stack's.", "check_against_measurements": "This method missed its check: for six elements, differences between mean shifts were 0.32 V off, where 0.25 was allowed and predicting no change gives 0.44. That supports a large change's direction, and not its size. The other quantities are unchecked. No measured shift was compared for Lu. No measured shift was compared for Nb.", "limits": "There is no silicon channel, gate metal or fixed charge, and the layer was put at the interface by hand. The potentials have no explicit long-range electrostatics. PET-MAD's energies favour large dipoles more than r²SCAN's do, so it probably exaggerates differences between layers. The slab's free faces can set its gap. The melt's height is fixed by an assumed volume for each oxide, which the added thickness mostly repeats.", "note": "This is one small glass. Its step scatters from glass to glass by 0.6 to 1.2 V, depending on the layer, so only the mean of many is a prediction. A state's shares are as the DFT code divides it among the atoms, and another division would give other shares.", "zero_of_the_shifts": "The blank only adds HfO₂ to HfO₂, which should shift nothing, yet its vacuum step lies 0.26 ± 0.05 V from that of the stack with no layer, for an unknown cause. So the zero of these shifts is unsure by about that much, and those from the blank were mostly more negative than the measured ones. This layer's mean shift is negative from the blank and positive from the stack with no layer, so the calculation doesn't show which way it moves a threshold.", "threshold_shift_of_all_cells_V": {"mean": -0.07, "standard_error": 0.066, "cells": 128, "mean_from_the_stack_with_no_layer": 0.194}, "r2SCAN": {"vacuum_step_hafnia_less_silica_eV": -1.663, "slab_gap_eV": 3.023, "highest_filled_state_shares": {"Si": 0.0, "O": 0.95, "Hf": 0.05, "Nb": 0.0, "Lu": 0.0}, "lowest_empty_state_shares": {"Si": 0.0, "O": 0.31, "Hf": 0.05, "Nb": 0.63, "Lu": 0.0}, "threshold_shift_V": -0.429, "largest_force_left_eV_per_angstrom": 0.102, "dopants": {"Lu": {"effective_coordination_number": 5.16, "oxygen_bond_angstrom": 2.184, "share_of_its_oxygens_on_Si": 0.4, "share_of_its_oxygens_on_Hf": 0.5}, "Nb": {"effective_coordination_number": 5.02, "oxygen_bond_angstrom": 1.949, "share_of_its_oxygens_on_Si": 0.2, "share_of_its_oxygens_on_Hf": 0.56}}, "Si_O_Si_bridges": 44, "oxygens_on_one_Si": 8, "O_O_bonds": 0}, "structure_from_the_learned_potentials": {"cell_angstrom": [10.5, 10.5, 30.0], "elements": "Si O Si Si Si O O O O Si O O Si O O O O O Si O O Si O O Si Si O Si O Si O O O O Si O O Si O Si O O O Si Si O Si Si Si O Si O O O Si O O O O O O O O Si O O O O O Si O O O Hf Hf Hf Hf Hf Hf O Hf O Hf O O O O O Hf Hf O O O O Hf O O O Hf O O O O O Hf O O O O Hf Hf Hf Hf O O O O O O O O Hf O Hf O O O Hf O O O O Hf O O O O Hf O Hf O O Hf O O O Nb Nb O O Nb Nb O O Nb O O Lu O O O O Nb O O O Lu O O O", "tags": "11110110001110111110001100100110001001000111100100111100011001000011011112122121111121212221122221111212121121221211221111211221112211222222122211111111111111111111111111", "positions_angstrom": [[8.934, 9.266, 11.968], [8.055, 0.103, 11.869], [5.18, 8.632, 11.049], [2.29, 7.294, 9.753], [8.864, 7.868, 6.545], [1.752, 3.725, 13.562], [2.307, 6.022, 10.868], [5.533, 2.681, 6.883], [7.373, 4.471, 6.243], [2.384, 2.802, 9.098], [2.436, 10.053, 12.826], [9.254, 3.985, 10.489], [3.842, 5.898, 11.512], [10.433, 10.126, 8.773], [4.194, 9.644, 10.235], [9.198, 1.457, 9.983], [8.732, 8.284, 10.676], [3.36, 1.744, 9.894], [7.754, 7.558, 9.594], [9.747, 3.645, 5.594], [7.304, 3.575, 8.687], [9.928, 2.061, 5.974], [4.404, 7.402, 11.751], [10.49, 9.661, 12.021], [4.35, 5.27, 9.002], [6.373, 3.944, 7.393], [1.924, 8.456, 10.823], [0.784, 9.171, 7.761], [3.167, 4.187, 8.883], [2.952, 4.641, 14.144], [9.297, 9.734, 18.733], [6.188, 0.344, 5.864], [8.029, 0.079, 7.709], [1.421, 7.861, 8.447], [10.107, 2.626, 10.67], [2.064, 2.247, 7.635], [4.922, 0.519, 8.216], [6.488, 0.499, 12.095], [10.311, 8.581, 6.624], [8.949, 4.845, 6.375], [3.718, 6.763, 9.082], [1.207, 7.786, 13.442], [10.015, 3.314, 14.72], [8.472, 4.592, 9.234], [4.567, 0.666, 9.784], [1.906, 10.106, 7.078], [2.13, 1.106, 6.502], [0.563, 2.63, 13.661], [5.07, 1.144, 6.716], [5.334, 5.141, 7.734], [2.416, 0.29, 14.273], [5.82, 9.498, 12.254], [5.836, 1.104, 10.701], [7.815, 5.957, 9.774], [7.746, 10.481, 6.103], [3.649, 1.097, 5.918], [9.071, 6.394, 5.87], [4.888, 5.095, 10.53], [8.702, 4.902, 17.267], [9.815, 1.931, 7.603], [0.899, 1.515, 5.503], [4.59, 9.623, 16.895], [9.45, 4.824, 7.932], [9.256, 0.728, 8.542], [8.181, 7.773, 8.03], [7.981, 8.925, 5.664], [3.833, 5.103, 12.891], [10.351, 2.376, 12.244], [8.751, 1.072, 5.386], [1.411, 8.935, 12.27], [6.27, 8.083, 9.959], [1.036, 2.879, 9.961], [1.68, 8.916, 20.817], [7.013, 9.133, 24.184], [5.228, 7.351, 19.262], [8.763, 6.549, 23.086], [5.261, 1.297, 23.083], [3.334, 4.826, 20.579], [5.261, 6.546, 23.087], [2.135, 7.677, 17.031], [6.847, 4.665, 20.479], [5.233, 0.954, 20.851], [10.198, 0.136, 17.21], [2.563, 5.922, 15.088], [1.76, 10.428, 24.554], [8.625, 3.764, 20.558], [0.016, 5.14, 22.606], [1.972, 6.315, 20.994], [0.012, 9.135, 24.185], [1.761, 6.547, 23.09], [0.009, 10.389, 22.601], [1.844, 0.939, 20.823], [1.937, 3.543, 20.211], [3.51, 10.384, 22.599], [0.012, 3.883, 24.187], [7.013, 2.41, 22.795], [1.76, 2.734, 24.611], [5.169, 6.169, 20.905], [8.699, 7.715, 18.96], [3.552, 0.737, 18.835], [8.187, 7.5, 17.018], [8.763, 7.984, 24.612], [5.773, 1.436, 16.9], [5.261, 10.425, 24.556], [7.029, 9.983, 20.541], [0.013, 7.666, 22.795], [1.694, 0.897, 17.023], [3.698, 1.116, 14.608], [8.76, 10.426, 24.56], [3.514, 10.042, 20.561], [8.763, 1.298, 23.085], [3.512, 9.133, 24.184], [0.106, 10.246, 20.438], [1.762, 7.987, 24.614], [5.301, 8.857, 20.765], [3.554, 8.63, 18.979], [7.014, 10.383, 22.6], [3.511, 7.659, 22.798], [6.612, 8.891, 18.613], [6.871, 3.406, 18.791], [1.264, 3.849, 17.354], [5.281, 2.158, 19.068], [0.011, 2.417, 22.792], [2.002, 2.2, 18.812], [10.429, 6.886, 18.998], [7.013, 7.66, 22.796], [8.759, 5.175, 24.557], [1.764, 7.464, 19.356], [8.737, 0.936, 20.909], [7.22, 6.367, 19.457], [5.262, 2.733, 24.609], [3.508, 5.132, 22.604], [8.608, 2.284, 19.296], [8.299, 10.342, 16.385], [7.009, 5.134, 22.601], [3.511, 2.41, 22.796], [5.26, 5.175, 24.559], [3.51, 3.882, 24.187], [8.763, 2.734, 24.613], [1.759, 1.299, 23.082], [5.08, 3.609, 20.557], [5.262, 7.984, 24.61], [7.012, 3.881, 24.185], [1.762, 5.176, 24.566], [6.53, 4.107, 15.688], [1.04, 1.219, 14.306], [6.441, 10.197, 17.082], [1.125, 7.43, 15.35], [7.446, 6.618, 14.872], [3.398, 6.074, 18.932], [8.217, 8.41, 15.271], [10.108, 3.956, 16.488], [3.87, 3.85, 15.206], [2.252, 9.514, 15.348], [7.076, 5.638, 16.423], [10.222, 8.837, 15.837], [9.401, 2.298, 17.216], [3.495, 5.06, 16.996], [0.053, 1.404, 19.092], [8.616, 8.568, 13.418], [5.447, 6.207, 17.336], [8.57, 8.663, 20.791], [2.763, 9.716, 17.255], [0.05, 6.006, 15.677], [6.507, 9.148, 15.415], [7.042, 0.849, 18.945], [5.356, 2.298, 14.931], [6.329, 1.495, 13.31], [3.776, 3.269, 18.209], [1.162, 9.505, 18.472]]}, "structure_after_r2SCAN": {"cell_angstrom": [10.5, 10.5, 30.0], "elements": "Si O Si Si Si O O O O Si O O Si O O O O O Si O O Si O O Si Si O Si O Si O O O O Si O O Si O Si O O O Si Si O Si Si Si O Si O O O Si O O O O O O O O Si O O O O O Si O O O Hf Hf Hf Hf Hf Hf O Hf O Hf O O O O O Hf Hf O O O O Hf O O O Hf O O O O O Hf O O O O Hf Hf Hf Hf O O O O O O O O Hf O Hf O O O Hf O O O O Hf O O O O Hf O Hf O O Hf O O O Nb Nb O O Nb Nb O O Nb O O Lu O O O O Nb O O O Lu O O O", "tags": "11110110001110111110001100100110001001000111100100111100011001000011011112122121111121212221122221111212121121221211221111211221112211222222122211111111111111111111111111", "positions_angstrom": [[8.901, 9.243, 11.928], [8.035, 0.082, 11.798], [5.158, 8.627, 11.036], [2.278, 7.272, 9.734], [8.864, 7.868, 6.545], [1.674, 3.665, 13.436], [2.295, 5.996, 10.842], [5.533, 2.681, 6.883], [7.373, 4.471, 6.243], [2.384, 2.802, 9.098], [2.428, 9.918, 12.809], [9.253, 3.996, 10.482], [3.825, 5.892, 11.497], [10.433, 10.126, 8.773], [4.165, 9.634, 10.224], [9.182, 1.47, 9.964], [8.728, 8.253, 10.649], [3.334, 1.728, 9.9], [7.732, 7.548, 9.578], [9.747, 3.645, 5.594], [7.304, 3.575, 8.687], [9.928, 2.061, 5.974], [4.382, 7.395, 11.739], [10.456, 9.626, 12.028], [4.35, 5.27, 9.002], [6.373, 3.944, 7.393], [1.882, 8.41, 10.808], [0.784, 9.171, 7.761], [3.167, 4.187, 8.883], [2.856, 4.564, 14.06], [9.081, 9.514, 18.654], [6.188, 0.344, 5.864], [8.029, 0.079, 7.709], [1.421, 7.861, 8.447], [10.097, 2.631, 10.64], [2.064, 2.247, 7.635], [4.922, 0.519, 8.216], [6.478, 0.481, 12.055], [10.311, 8.581, 6.624], [8.949, 4.845, 6.375], [3.718, 6.763, 9.082], [1.086, 7.679, 13.387], [9.953, 3.165, 14.678], [8.465, 4.595, 9.23], [4.542, 0.656, 9.773], [1.906, 10.106, 7.078], [2.13, 1.106, 6.502], [0.518, 2.542, 13.601], [5.07, 1.144, 6.716], [5.334, 5.141, 7.734], [2.37, 0.159, 14.245], [5.798, 9.493, 12.235], [5.803, 1.104, 10.692], [7.78, 5.949, 9.76], [7.746, 10.481, 6.103], [3.649, 1.097, 5.918], [9.071, 6.394, 5.87], [4.887, 5.095, 10.528], [8.485, 4.796, 17.173], [9.815, 1.931, 7.603], [0.899, 1.515, 5.503], [4.392, 9.422, 16.878], [9.45, 4.824, 7.932], [9.256, 0.728, 8.542], [8.181, 7.773, 8.03], [7.981, 8.925, 5.664], [3.789, 5.087, 12.873], [10.294, 2.302, 12.2], [8.751, 1.072, 5.386], [1.354, 8.853, 12.252], [6.252, 8.083, 9.948], [1.033, 2.913, 9.957], [1.432, 8.697, 20.749], [6.758, 8.896, 24.099], [4.997, 7.164, 19.176], [8.508, 6.312, 23.0], [5.006, 1.06, 22.998], [3.101, 4.633, 20.494], [5.006, 6.31, 23.002], [1.917, 7.53, 16.965], [6.599, 4.462, 20.381], [4.983, 0.741, 20.768], [9.978, -0.036, 17.152], [2.401, 5.796, 15.033], [1.505, 10.191, 24.469], [8.374, 3.556, 20.485], [-0.239, 4.903, 22.521], [1.724, 6.095, 20.902], [-0.243, 8.899, 24.1], [1.506, 6.31, 23.005], [-0.247, 10.153, 22.516], [1.591, 0.725, 20.739], [1.722, 3.331, 20.156], [3.255, 10.148, 22.514], [-0.243, 3.647, 24.102], [6.758, 2.173, 22.71], [1.504, 2.497, 24.526], [4.928, 5.962, 20.813], [8.458, 7.519, 18.874], [3.303, 0.553, 18.759], [7.97, 7.377, 16.914], [8.508, 7.748, 24.527], [5.59, 1.28, 16.841], [5.006, 10.189, 24.471], [6.782, 9.774, 20.459], [-0.242, 7.429, 22.71], [1.463, 0.728, 16.94], [3.678, 0.911, 14.652], [8.505, 10.189, 24.475], [3.267, 9.838, 20.48], [8.508, 1.061, 23.0], [3.257, 8.896, 24.098], [-0.124, 10.034, 20.355], [1.506, 7.75, 24.528], [5.056, 8.643, 20.687], [3.31, 8.44, 18.916], [6.759, 10.146, 22.514], [3.256, 7.423, 22.713], [6.392, 8.698, 18.535], [6.628, 3.21, 18.717], [1.04, 3.71, 17.329], [5.034, 1.971, 18.996], [-0.244, 2.181, 22.707], [1.753, 2.027, 18.73], [10.194, 6.712, 18.913], [6.758, 7.423, 22.711], [8.504, 4.939, 24.472], [1.528, 7.267, 19.279], [8.494, 0.716, 20.823], [6.976, 6.161, 19.353], [5.007, 2.497, 24.524], [3.253, 4.896, 22.518], [8.368, 2.087, 19.221], [8.108, 10.201, 16.322], [6.754, 4.897, 22.516], [3.256, 2.174, 22.711], [5.005, 4.938, 24.474], [3.255, 3.645, 24.102], [8.508, 2.498, 24.528], [1.504, 1.062, 22.996], [4.84, 3.403, 20.484], [5.007, 7.748, 24.525], [6.757, 3.645, 24.1], [1.506, 4.94, 24.481], [6.432, 4.0, 15.565], [1.049, 1.145, 14.212], [6.23, 10.032, 17.002], [0.938, 7.295, 15.28], [7.244, 6.537, 14.748], [3.172, 5.894, 18.846], [8.03, 8.308, 15.171], [9.9, 3.825, 16.436], [3.74, 3.725, 15.118], [2.098, 9.379, 15.295], [6.882, 5.556, 16.305], [10.037, 8.691, 15.763], [9.167, 2.18, 17.158], [3.268, 4.889, 16.92], [-0.187, 1.202, 19.008], [8.512, 8.534, 13.357], [5.228, 6.041, 17.22], [8.294, 8.431, 20.707], [2.554, 9.567, 17.206], [-0.136, 5.866, 15.591], [6.312, 9.062, 15.306], [6.8, 0.655, 18.874], [5.278, 2.204, 14.879], [6.338, 1.462, 13.285], [3.546, 3.08, 18.118], [0.951, 9.341, 18.413]]}, "run_times": ["melt and quench of 2 cells with the learned potential PET-MAD, 64 runs (170 atoms): 2,197 to 5,024 s each on 4 vCPUs (AMD EPYC, Intel Xeon).", "r²SCAN relaxation, 128 runs (170 atoms): 110 to 1,292 s each on 16 vCPUs (AMD EPYC, Intel Xeon).", "HSE06 single point, 4 runs (170 atoms): 473 to 808 s each on 16 vCPUs (AMD EPYC, Intel Xeon)."]}